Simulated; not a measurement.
{"series": "Re in the voids of amorphous conductors", "what_changes": "the host", "about": "These values are gathered from the members' own records, and the series may have further members that aren't given here. A pair of members is compared in the methods that have both. The methods disagree on it if two put it in opposite orders, each by more than any stated margin, and it's otherwise too close to tell if one is within that margin. Signs are counted likewise. A percentage is null where the mean size is within the margin. Agreement between methods doesn't show that they're right.", "quantities": [{"quantity": "the mean solution energy of an extra atom that was put into a void, against its element, in eV", "methods_and_checks": [{"for": ["amorphous Al₆₀Ti₄₀", "amorphous Co₅₀Ta₅₀", "amorphous Co₅₀Ti₅₀", "amorphous Co₅₀Zr₅₀", "amorphous Co₅₅W₄₅", "amorphous Cu₅₀Ta₅₀", "amorphous Cu₅₀Zr₅₀", "amorphous Ir₄₅Ta₅₅", "amorphous Ni₅₀Ta₅₀", "amorphous Ni₅₀Zr₅₀", "amorphous Ni₅₅W₄₅", "amorphous Ni₆₀Nb₄₀", "amorphous Ru₅₀Ta₅₀", "amorphous Ru₅₀Ti₅₀", "amorphous Ru₅₀Zr₅₀", "amorphous Ru₇₀Ta₃₀", "amorphous Ti₆₀Ni₄₀"], "about": "Plane-wave PAW DFT, on paths that a learned potential proposed, in cells of 100 to 120 atoms that learned potentials quenched. The other methods are single points on them, and PBEsol's and RPBE's are scaled to their own volumes. This missed its check. In 16 scored cases in glasses of metals alone, the main method's mean barrier was on average 48% from the measured activation energy of diffusion (Hahn et al., 1987; Dörner and Mehrer, 1991; Sharma et al., 1994; Faupel et al., 2003; Rigoni et al., 2024), and too low in all, where our mark was 20%. So these single hops' barriers and rates shouldn't be taken for those of long-range diffusion. Changes between guests in one glass were off by a mean of 0.18 eV, or 65% of their measured size, and 8 of the 8 over 0.3 eV had the right sign. Ag's mean barrier in CuZr was 32% over a doubtful measurement that we had set aside beforehand. No solution energy was checked. Sites differ, so in nitrides and carbides a case's mean solution energy has a standard error of about 0.24 eV (34% of its typical size), and its mean barrier one of 0.23 eV (18%). In other hosts those are 0.16 eV (26%) and 0.18 eV (16%)."}, {"for": ["amorphous Co₂₀Fe₆₀B₂₀", "amorphous Co₆₉W₁₄P₁₇", "amorphous Ni₈₀P₂₀", "amorphous Pd₈₀Si₂₀", "amorphous Ru₇₂B₂₈", "amorphous Ru₈₀P₂₀"], "about": "Plane-wave PAW DFT, on paths that a learned potential proposed, in cells of 100 to 120 atoms that learned potentials quenched. The other methods are single points on them, and PBEsol's and RPBE's are scaled to their own volumes. This missed its check. In 16 scored cases in Pd–Cu–Si and Fe–Ni–B glasses, the main method's mean barrier was on average 58% from the measured activation energy of diffusion (as tabulated by Faupel et al., Rev. Mod. Phys., 2003), and too low in all, where our mark was 25%. So these single hops' barriers and rates shouldn't be taken for those of long-range diffusion. Changes between guests in one glass were off by a mean of 0.84 eV, or 95% of their measured size, and 29 of the 45 over 0.3 eV had the right sign. No solution energy was checked. Sites differ, so in nitrides and carbides a case's mean solution energy has a standard error of about 0.24 eV (34% of its typical size), and its mean barrier one of 0.23 eV (18%). In other hosts those are 0.16 eV (26%) and 0.18 eV (16%)."}, {"for": ["amorphous Hf₄₁Si₁₁N₄₈", "amorphous MoN", "amorphous Mo₂C", "amorphous Mo₃₆Si₁₈N₄₆", "amorphous NbN", "amorphous Ru₃₇Ta₃₇N₂₆", "amorphous Ru₄₆W₂₈N₂₆", "amorphous TaB₂", "amorphous TaC", "amorphous TaN", "amorphous Ta₂N", "amorphous Ta₃₆Si₁₄N₅₀", "amorphous Ta₃₉Al₁₄N₄₇", "amorphous Ta₄N", "amorphous Ta₄N₅", "amorphous Ta₄₀W₃₅Si₂₅", "amorphous Ta₅₀C₂₅N₂₅", "amorphous Ta₅₀N₃₂O₁₈", "amorphous Ta₅₀Si₂₀N₃₀", "amorphous Ta₇₅Si₂₅", "amorphous TiB₂", "amorphous TiN", "amorphous TiSi", "amorphous Ti₃₅Al₁₅N₅₀", "amorphous Ti₃₅Si₂₂N₄₃", "amorphous Ti₃₇Al₂₇C₃₆", "amorphous Ti₃₈B₂₅N₃₇", "amorphous Ti₄₂C₁₇N₄₁", "amorphous Ti₄₂Si₈N₅₀", "amorphous Ti₄₇N₃₃O₂₀", "amorphous VN", "amorphous WN", "amorphous WSi₂", "amorphous W₂C", "amorphous W₂N", "amorphous W₃₆Si₁₄N₅₀", "amorphous W₃₉Si₂₃N₃₈", "amorphous W₄N", "amorphous W₅₀Si₂₀N₃₀", "amorphous W₆₄B₂₀N₁₆", "amorphous ZrB₂", "amorphous Zr₄₁Si₁₁N₄₈"], "about": "Plane-wave PAW DFT, on paths that a learned potential proposed, in cells of 100 to 120 atoms that learned potentials quenched. The other methods are single points on them, and PBEsol's and RPBE's are scaled to their own volumes. This missed its check. It rests on three loose measurements of Cu's activation energy, with a mark of 25% on average. The last probably includes the energy of solution, and our mean top over the element is 58% under it. We found no value that we could use for amorphous Ta–N, Ta–Si–N, Ti–Si–N, W–N or a carbide. In 32 scored cases in metallic glasses the same barrier was on average 53% off, and too low in all. So these single hops' barriers and rates shouldn't be taken for those of long-range diffusion. No solution energy was checked. Sites differ, so in nitrides and carbides a case's mean solution energy has a standard error of about 0.24 eV (34% of its typical size), and its mean barrier one of 0.23 eV (18%). In other hosts those are 0.16 eV (26%) and 0.18 eV (16%)."}], "members": [{"member": "amorphous Al₆₀Ti₄₀"}, {"member": "amorphous Co₂₀Fe₆₀B₂₀"}, {"member": "amorphous Co₅₀Ta₅₀"}, {"member": "amorphous Co₅₀Ti₅₀"}, {"member": "amorphous Co₅₀Zr₅₀"}, {"member": "amorphous Co₅₅W₄₅"}, {"member": "amorphous Co₆₉W₁₄P₁₇"}, {"member": "amorphous Cu₅₀Ta₅₀", "note": "In 5 of 6 places it took a host atom's site. Its record has doubts on 1 of 6 places.", "r²SCAN": 0.7, "PBEsol": 0.77, "RPBE": 0.72}, {"member": "amorphous Cu₅₀Zr₅₀", "note": "In 1 of 6 places it took a host atom's site.", "r²SCAN": 0.22, "PBEsol": 0.32}, {"member": "amorphous Hf₄₁Si₁₁N₄₈", "note": "In 1 of 6 places it took a host atom's site.", "PBEsol": 1.0, "RPBE": 1.31}, {"member": "amorphous Ir₄₅Ta₅₅", "note": "In 2 of 6 places it took a host atom's site.", "PBEsol": 0.48, "RPBE": 0.55}, {"member": "amorphous MoN", "note": "Its record has doubts on 1 of 6 places.", "r²SCAN": 1.07, "PBEsol": 0.72, "RPBE": 1.22}, {"member": "amorphous Mo₂C", "note": "In 3 of 6 places it took a host atom's site. Its record has doubts on 1 of 6 places.", "r²SCAN": 1.27, "PBEsol": 1.21, "RPBE": 1.26}, {"member": "amorphous Mo₃₆Si₁₈N₄₆"}, {"member": "amorphous NbN", "note": "In 2 of 6 places it took a host atom's site. Its record has doubts on 5 of 6 places.", "PBEsol": 0.7, "RPBE": 1.09}, {"member": "amorphous Ni₅₀Ta₅₀", "note": "In 5 of 6 places it took a host atom's site.", "PBEsol": 0.54}, {"member": "amorphous Ni₅₀Zr₅₀", "note": "In 3 of 6 places it took a host atom's site. Its record has doubts on 2 of 6 places.", "r²SCAN": 0.45, "RPBE": 0.47}, {"member": "amorphous Ni₅₅W₄₅", "note": "In 6 of 6 places it took a host atom's site. Its record has doubts on 1 of 6 places.", "PBEsol": 0.22, "RPBE": 0.28}, {"member": "amorphous Ni₆₀Nb₄₀", "note": "In 5 of 6 places it took a host atom's site.", "r²SCAN": 0.48, "PBEsol": 0.58, "RPBE": 0.53}, {"member": "amorphous Ni₈₀P₂₀"}, {"member": "amorphous Pd₈₀Si₂₀", "note": "In 1 of 6 places it took a host atom's site.", "r²SCAN": 2.19, "PBEsol": 2.04, "RPBE": 2.02}, {"member": "amorphous Ru₃₇Ta₃₇N₂₆", "note": "In 2 of 6 places it took a host atom's site.", "r²SCAN": 1.65, "PBEsol": 1.43, "RPBE": 1.61}, {"member": "amorphous Ru₄₆W₂₈N₂₆", "note": "In 2 of 6 places it took a host atom's site. Its record has doubts on 1 of 6 places.", "r²SCAN": 0.72, "PBEsol": 0.58, "RPBE": 0.9}, {"member": "amorphous Ru₅₀Ta₅₀", "note": "In 3 of 6 places it took a host atom's site.", "r²SCAN": 0.26, "PBEsol": 0.28, "RPBE": 0.28}, {"member": "amorphous Ru₅₀Ti₅₀", "note": "5 of 6 places gave a value. In 1 of 6 places it took a host atom's site.", "PBEsol": 0.65, "RPBE": 0.71}, {"member": "amorphous Ru₅₀Zr₅₀", "note": "In 1 of 6 places it took a host atom's site.", "r²SCAN": 0.65, "PBEsol": 0.57}, {"member": "amorphous Ru₇₀Ta₃₀", "note": "In 2 of 6 places it took a host atom's site.", "r²SCAN": 0.29, "PBEsol": 0.23, "RPBE": 0.25}, {"member": "amorphous Ru₇₂B₂₈", "note": "In 3 of 6 places it took a host atom's site.", "r²SCAN": 0.89, "RPBE": 0.89}, {"member": "amorphous Ru₈₀P₂₀", "note": "In 1 of 6 places it took a host atom's site.", "r²SCAN": 0.89, "PBEsol": 0.78}, {"member": "amorphous TaB₂", "note": "In 3 of 6 places it took a host atom's site. Its record has doubts on 2 of 6 places.", "r²SCAN": 0.21, "RPBE": 0.18}, {"member": "amorphous TaC", "note": "Its record has doubts on 4 of 6 places.", "r²SCAN": -0.01, "PBEsol": -0.4, "RPBE": 0.0}, {"member": "amorphous TaN", "note": "Its record has doubts on 3 of 6 places.", "PBEsol": 1.11, "RPBE": 1.59}, {"member": "amorphous Ta₂N", "note": "In 1 of 6 places it took a host atom's site. Its record has doubts on 2 of 6 places.", "r²SCAN": 0.63, "PBEsol": 0.45, "RPBE": 0.66}, {"member": "amorphous Ta₃₆Si₁₄N₅₀", "note": "Its record has doubts on 4 of 6 places.", "r²SCAN": 1.14, "PBEsol": 0.87, "RPBE": 1.18}, {"member": "amorphous Ta₃₉Al₁₄N₄₇", "note": "Its record has doubts on 1 of 6 places.", "r²SCAN": 2.44, "PBEsol": 2.08}, {"member": "amorphous Ta₄N", "note": "In 1 of 6 places it took a host atom's site. Its record has doubts on 1 of 6 places.", "r²SCAN": -0.43, "PBEsol": -0.3, "RPBE": -0.32}, {"member": "amorphous Ta₄N₅", "note": "Its record has doubts on 2 of 6 places.", "PBEsol": 1.4, "RPBE": 1.71}, {"member": "amorphous Ta₄₀W₃₅Si₂₅", "note": "Its record has doubts on 4 of 6 places.", "r²SCAN": 0.75, "PBEsol": 0.78, "RPBE": 0.78}, {"member": "amorphous Ta₅₀C₂₅N₂₅", "note": "Its record has doubts on 3 of 6 places.", "r²SCAN": 0.75, "PBEsol": 0.39, "RPBE": 0.78}, {"member": "amorphous Ta₅₀N₃₂O₁₈", "note": "In 1 of 6 places it took a host atom's site. Its record has doubts on 1 of 6 places.", "PBEsol": 1.57, "RPBE": 1.88}, {"member": "amorphous Ta₅₀Si₂₀N₃₀", "note": "In 2 of 6 places it took a host atom's site. Its record has doubts on 1 of 6 places.", "PBEsol": 0.57, "RPBE": 0.63}, {"member": "amorphous Ta₇₅Si₂₅", "note": "Its record has doubts on 1 of 6 places.", "r²SCAN": 1.06, "PBEsol": 1.09, "RPBE": 1.02}, {"member": "amorphous TiB₂", "note": "In 1 of 6 places it took a host atom's site. Its record has doubts on 3 of 6 places.", "RPBE": -0.33}, {"member": "amorphous TiN", "note": "Its record has doubts on 1 of 4 places.", "r²SCAN": 1.54, "PBEsol": 1.11, "RPBE": 1.58}, {"member": "amorphous TiSi", "note": "In 1 of 6 places it took a host atom's site.", "PBEsol": 0.1, "RPBE": 0.06}, {"member": "amorphous Ti₃₅Al₁₅N₅₀", "r²SCAN": 2.25, "PBEsol": 1.81, "RPBE": 2.26}, {"member": "amorphous Ti₃₅Si₂₂N₄₃"}, {"member": "amorphous Ti₃₇Al₂₇C₃₆", "note": "In 2 of 6 places it took a host atom's site. Its record has doubts on 1 of 6 places.", "r²SCAN": 0.13, "PBEsol": 0.06, "RPBE": 0.18}, {"member": "amorphous Ti₃₈B₂₅N₃₇", "note": "In 1 of 6 places it took a host atom's site. Its record has doubts on 3 of 6 places.", "r²SCAN": 0.84, "PBEsol": 0.41}, {"member": "amorphous Ti₄₂C₁₇N₄₁", "r²SCAN": 1.31, "PBEsol": 0.85, "RPBE": 1.46}, {"member": "amorphous Ti₄₂Si₈N₅₀", "note": "In 1 of 6 places it took a host atom's site. Its record has doubts on 1 of 6 places.", "r²SCAN": 0.99, "PBEsol": 0.62, "RPBE": 1.17}, {"member": "amorphous Ti₄₇N₃₃O₂₀", "note": "Its record has doubts on 2 of 5 places.", "r²SCAN": 2.05, "PBEsol": 1.8, "RPBE": 2.32}, {"member": "amorphous Ti₆₀Ni₄₀"}, {"member": "amorphous VN"}, {"member": "amorphous WN", "note": "Its record has doubts on 2 of 6 places.", "r²SCAN": 0.94, "PBEsol": 0.51, "RPBE": 1.1}, {"member": "amorphous WSi₂", "note": "In 1 of 6 places it took a host atom's site. Its record has doubts on 1 of 6 places.", "r²SCAN": -0.6, "PBEsol": -0.62, "RPBE": -0.51}, {"member": "amorphous W₂C", "note": "In 1 of 6 places it took a host atom's site. Its record has doubts on 3 of 6 places.", "r²SCAN": 0.65, "PBEsol": 0.45, "RPBE": 0.63}, {"member": "amorphous W₂N", "note": "Its record has doubts on 2 of 6 places.", "RPBE": 1.03}, {"member": "amorphous W₃₆Si₁₄N₅₀", "note": "Its record has doubts on 2 of 6 places.", "r²SCAN": 1.06, "PBEsol": 0.87, "RPBE": 1.28}, {"member": "amorphous W₃₉Si₂₃N₃₈", "note": "Its record has doubts on 2 of 6 places.", "PBEsol": 0.66, "RPBE": 1.05}, {"member": "amorphous W₄N", "r²SCAN": 1.25, "PBEsol": 1.16, "RPBE": 1.22}, {"member": "amorphous W₅₀Si₂₀N₃₀", "note": "In 1 of 6 places it took a host atom's site. Its record has doubts on 2 of 6 places.", "PBEsol": 0.54, "RPBE": 0.82}, {"member": "amorphous W₆₄B₂₀N₁₆", "note": "In 2 of 6 places it took a host atom's site. Its record has doubts on 1 of 6 places.", "PBEsol": 0.4, "RPBE": 0.54}, {"member": "amorphous ZrB₂", "note": "In 2 of 6 places it took a host atom's site.", "PBEsol": 0.04, "RPBE": 0.04}, {"member": "amorphous Zr₄₁Si₁₁N₄₈", "note": "Its record has doubts on 1 of 6 places.", "r²SCAN": 1.73, "RPBE": 1.81}]}, {"quantity": "the mean barrier of the lowest single hop that was found from where it came to rest, in eV", "methods_and_checks": [{"for": ["amorphous Al₆₀Ti₄₀", "amorphous Co₅₀Ta₅₀", "amorphous Co₅₀Ti₅₀", "amorphous Co₅₀Zr₅₀", "amorphous Co₅₅W₄₅", "amorphous Cu₅₀Ta₅₀", "amorphous Cu₅₀Zr₅₀", "amorphous Ir₄₅Ta₅₅", "amorphous Ni₅₀Ta₅₀", "amorphous Ni₅₀Zr₅₀", "amorphous Ni₅₅W₄₅", "amorphous Ni₆₀Nb₄₀", "amorphous Ru₅₀Ta₅₀", "amorphous Ru₅₀Ti₅₀", "amorphous Ru₅₀Zr₅₀", "amorphous Ru₇₀Ta₃₀", "amorphous Ti₆₀Ni₄₀"], "about": "Plane-wave PAW DFT, on paths that a learned potential proposed, in cells of 100 to 120 atoms that learned potentials quenched. The other methods are single points on them, and PBEsol's and RPBE's are scaled to their own volumes. This missed its check. In 16 scored cases in glasses of metals alone, the main method's mean barrier was on average 48% from the measured activation energy of diffusion (Hahn et al., 1987; Dörner and Mehrer, 1991; Sharma et al., 1994; Faupel et al., 2003; Rigoni et al., 2024), and too low in all, where our mark was 20%. So these single hops' barriers and rates shouldn't be taken for those of long-range diffusion. Changes between guests in one glass were off by a mean of 0.18 eV, or 65% of their measured size, and 8 of the 8 over 0.3 eV had the right sign. Ag's mean barrier in CuZr was 32% over a doubtful measurement that we had set aside beforehand. No solution energy was checked. Sites differ, so in nitrides and carbides a case's mean solution energy has a standard error of about 0.24 eV (34% of its typical size), and its mean barrier one of 0.23 eV (18%). In other hosts those are 0.16 eV (26%) and 0.18 eV (16%)."}, {"for": ["amorphous Co₂₀Fe₆₀B₂₀", "amorphous Co₆₉W₁₄P₁₇", "amorphous Ni₈₀P₂₀", "amorphous Pd₈₀Si₂₀", "amorphous Ru₇₂B₂₈", "amorphous Ru₈₀P₂₀"], "about": "Plane-wave PAW DFT, on paths that a learned potential proposed, in cells of 100 to 120 atoms that learned potentials quenched. The other methods are single points on them, and PBEsol's and RPBE's are scaled to their own volumes. This missed its check. In 16 scored cases in Pd–Cu–Si and Fe–Ni–B glasses, the main method's mean barrier was on average 58% from the measured activation energy of diffusion (as tabulated by Faupel et al., Rev. Mod. Phys., 2003), and too low in all, where our mark was 25%. So these single hops' barriers and rates shouldn't be taken for those of long-range diffusion. Changes between guests in one glass were off by a mean of 0.84 eV, or 95% of their measured size, and 29 of the 45 over 0.3 eV had the right sign. No solution energy was checked. Sites differ, so in nitrides and carbides a case's mean solution energy has a standard error of about 0.24 eV (34% of its typical size), and its mean barrier one of 0.23 eV (18%). In other hosts those are 0.16 eV (26%) and 0.18 eV (16%)."}, {"for": ["amorphous Hf₄₁Si₁₁N₄₈", "amorphous MoN", "amorphous Mo₂C", "amorphous Mo₃₆Si₁₈N₄₆", "amorphous NbN", "amorphous Ru₃₇Ta₃₇N₂₆", "amorphous Ru₄₆W₂₈N₂₆", "amorphous TaB₂", "amorphous TaC", "amorphous TaN", "amorphous Ta₂N", "amorphous Ta₃₆Si₁₄N₅₀", "amorphous Ta₃₉Al₁₄N₄₇", "amorphous Ta₄N", "amorphous Ta₄N₅", "amorphous Ta₄₀W₃₅Si₂₅", "amorphous Ta₅₀C₂₅N₂₅", "amorphous Ta₅₀N₃₂O₁₈", "amorphous Ta₅₀Si₂₀N₃₀", "amorphous Ta₇₅Si₂₅", "amorphous TiB₂", "amorphous TiN", "amorphous TiSi", "amorphous Ti₃₅Al₁₅N₅₀", "amorphous Ti₃₅Si₂₂N₄₃", "amorphous Ti₃₇Al₂₇C₃₆", "amorphous Ti₃₈B₂₅N₃₇", "amorphous Ti₄₂C₁₇N₄₁", "amorphous Ti₄₂Si₈N₅₀", "amorphous Ti₄₇N₃₃O₂₀", "amorphous VN", "amorphous WN", "amorphous WSi₂", "amorphous W₂C", "amorphous W₂N", "amorphous W₃₆Si₁₄N₅₀", "amorphous W₃₉Si₂₃N₃₈", "amorphous W₄N", "amorphous W₅₀Si₂₀N₃₀", "amorphous W₆₄B₂₀N₁₆", "amorphous ZrB₂", "amorphous Zr₄₁Si₁₁N₄₈"], "about": "Plane-wave PAW DFT, on paths that a learned potential proposed, in cells of 100 to 120 atoms that learned potentials quenched. The other methods are single points on them, and PBEsol's and RPBE's are scaled to their own volumes. This missed its check. It rests on three loose measurements of Cu's activation energy, with a mark of 25% on average. The last probably includes the energy of solution, and our mean top over the element is 58% under it. We found no value that we could use for amorphous Ta–N, Ta–Si–N, Ti–Si–N, W–N or a carbide. In 32 scored cases in metallic glasses the same barrier was on average 53% off, and too low in all. So these single hops' barriers and rates shouldn't be taken for those of long-range diffusion. No solution energy was checked. Sites differ, so in nitrides and carbides a case's mean solution energy has a standard error of about 0.24 eV (34% of its typical size), and its mean barrier one of 0.23 eV (18%). In other hosts those are 0.16 eV (26%) and 0.18 eV (16%)."}], "members": [{"member": "amorphous Al₆₀Ti₄₀"}, {"member": "amorphous Co₂₀Fe₆₀B₂₀"}, {"member": "amorphous Co₅₀Ta₅₀"}, {"member": "amorphous Co₅₀Ti₅₀"}, {"member": "amorphous Co₅₀Zr₅₀"}, {"member": "amorphous Co₅₅W₄₅"}, {"member": "amorphous Co₆₉W₁₄P₁₇"}, {"member": "amorphous Cu₅₀Ta₅₀", "note": "In 5 of 6 places it took a host atom's site. Its record has doubts on 1 of 6 places.", "r²SCAN": 1.32, "PBEsol": 1.32}, {"member": "amorphous Cu₅₀Zr₅₀", "note": "In 1 of 6 places it took a host atom's site.", "r²SCAN": 0.82, "PBEsol": 0.82, "RPBE": 0.76}, {"member": "amorphous Hf₄₁Si₁₁N₄₈", "note": "In 1 of 6 places it took a host atom's site.", "RPBE": 1.45}, {"member": "amorphous Ir₄₅Ta₅₅", "note": "In 2 of 6 places it took a host atom's site.", "r²SCAN": 1.58, "PBEsol": 1.59, "RPBE": 1.49}, {"member": "amorphous MoN", "note": "Its record has doubts on 1 of 6 places.", "r²SCAN": 1.17, "PBEsol": 1.07, "RPBE": 1.08}, {"member": "amorphous Mo₂C", "note": "In 3 of 6 places it took a host atom's site. Its record has doubts on 1 of 6 places.", "r²SCAN": 2.09, "PBEsol": 2.17, "RPBE": 1.97}, {"member": "amorphous Mo₃₆Si₁₈N₄₆"}, {"member": "amorphous NbN", "note": "In 2 of 6 places it took a host atom's site. Its record has doubts on 5 of 6 places.", "r²SCAN": 2.09, "PBEsol": 1.97, "RPBE": 1.87}, {"member": "amorphous Ni₅₀Ta₅₀", "note": "In 5 of 6 places it took a host atom's site.", "r²SCAN": 1.36, "PBEsol": 1.34, "RPBE": 1.21}, {"member": "amorphous Ni₅₀Zr₅₀", "note": "In 3 of 6 places it took a host atom's site. Its record has doubts on 2 of 6 places.", "r²SCAN": 1.03, "PBEsol": 1.03, "RPBE": 0.93}, {"member": "amorphous Ni₅₅W₄₅", "note": "In 6 of 6 places it took a host atom's site. Its record has doubts on 1 of 6 places.", "r²SCAN": 2.33, "PBEsol": 2.36, "RPBE": 2.1}, {"member": "amorphous Ni₆₀Nb₄₀", "note": "In 5 of 6 places it took a host atom's site.", "r²SCAN": 1.69, "PBEsol": 1.67, "RPBE": 1.54}, {"member": "amorphous Ni₈₀P₂₀"}, {"member": "amorphous Pd₈₀Si₂₀", "note": "In 1 of 6 places it took a host atom's site.", "RPBE": 0.89}, {"member": "amorphous Ru₃₇Ta₃₇N₂₆", "note": "In 2 of 6 places it took a host atom's site.", "r²SCAN": 1.54, "RPBE": 1.4}, {"member": "amorphous Ru₄₆W₂₈N₂₆", "note": "In 2 of 6 places it took a host atom's site. Its record has doubts on 1 of 6 places.", "r²SCAN": 1.55, "RPBE": 1.43}, {"member": "amorphous Ru₅₀Ta₅₀", "note": "In 3 of 6 places it took a host atom's site.", "r²SCAN": 1.65}, {"member": "amorphous Ru₅₀Ti₅₀", "note": "5 of 6 places gave a value. In 1 of 6 places it took a host atom's site.", "r²SCAN": 0.94, "PBEsol": 1.03, "RPBE": 0.93}, {"member": "amorphous Ru₅₀Zr₅₀", "note": "In 1 of 6 places it took a host atom's site.", "PBEsol": 1.18, "RPBE": 1.09}, {"member": "amorphous Ru₇₀Ta₃₀", "note": "In 2 of 6 places it took a host atom's site.", "PBEsol": 1.66, "RPBE": 1.53}, {"member": "amorphous Ru₇₂B₂₈", "note": "In 3 of 6 places it took a host atom's site.", "r²SCAN": 1.81, "PBEsol": 1.89, "RPBE": 1.71}, {"member": "amorphous Ru₈₀P₂₀", "note": "In 1 of 6 places it took a host atom's site.", "r²SCAN": 1.22, "PBEsol": 1.3}, {"member": "amorphous TaB₂", "note": "In 3 of 6 places it took a host atom's site. Its record has doubts on 2 of 6 places.", "r²SCAN": 2.64, "PBEsol": 2.63, "RPBE": 2.5}, {"member": "amorphous TaC", "note": "Its record has doubts on 4 of 6 places.", "r²SCAN": 1.68, "PBEsol": 1.61}, {"member": "amorphous TaN", "note": "Its record has doubts on 3 of 6 places.", "r²SCAN": 2.05, "PBEsol": 2.0, "RPBE": 1.84}, {"member": "amorphous Ta₂N", "note": "In 1 of 6 places it took a host atom's site. Its record has doubts on 2 of 6 places.", "r²SCAN": 1.97, "PBEsol": 1.98, "RPBE": 1.73}, {"member": "amorphous Ta₃₆Si₁₄N₅₀", "note": "Its record has doubts on 4 of 6 places.", "RPBE": 1.57}, {"member": "amorphous Ta₃₉Al₁₄N₄₇", "note": "Its record has doubts on 1 of 6 places.", "r²SCAN": 1.37, "PBEsol": 1.42, "RPBE": 1.24}, {"member": "amorphous Ta₄N", "note": "In 1 of 6 places it took a host atom's site. Its record has doubts on 1 of 6 places.", "r²SCAN": 2.43, "PBEsol": 2.39, "RPBE": 2.27}, {"member": "amorphous Ta₄N₅", "note": "Its record has doubts on 2 of 6 places.", "r²SCAN": 1.58, "PBEsol": 1.27}, {"member": "amorphous Ta₄₀W₃₅Si₂₅", "note": "Its record has doubts on 4 of 6 places.", "r²SCAN": 1.24, "PBEsol": 1.18}, {"member": "amorphous Ta₅₀C₂₅N₂₅", "note": "Its record has doubts on 3 of 6 places.", "r²SCAN": 1.95, "PBEsol": 2.03, "RPBE": 1.79}, {"member": "amorphous Ta₅₀N₃₂O₁₈", "note": "In 1 of 6 places it took a host atom's site. Its record has doubts on 1 of 6 places.", "PBEsol": 1.37, "RPBE": 1.4}, {"member": "amorphous Ta₅₀Si₂₀N₃₀", "note": "In 2 of 6 places it took a host atom's site. Its record has doubts on 1 of 6 places.", "r²SCAN": 1.68, "PBEsol": 1.6, "RPBE": 1.46}, {"member": "amorphous Ta₇₅Si₂₅", "note": "Its record has doubts on 1 of 6 places.", "r²SCAN": 1.03}, {"member": "amorphous TiB₂", "note": "In 1 of 6 places it took a host atom's site. Its record has doubts on 3 of 6 places.", "r²SCAN": 2.33, "PBEsol": 2.27, "RPBE": 2.17}, {"member": "amorphous TiN", "note": "Its record has doubts on 1 of 4 places.", "r²SCAN": 2.24, "RPBE": 2.11}, {"member": "amorphous TiSi", "note": "In 1 of 6 places it took a host atom's site.", "r²SCAN": 1.41, "PBEsol": 1.43, "RPBE": 1.34}, {"member": "amorphous Ti₃₅Al₁₅N₅₀", "r²SCAN": 1.78, "PBEsol": 1.91, "RPBE": 1.65}, {"member": "amorphous Ti₃₅Si₂₂N₄₃"}, {"member": "amorphous Ti₃₇Al₂₇C₃₆", "note": "In 2 of 6 places it took a host atom's site. Its record has doubts on 1 of 6 places.", "r²SCAN": 1.29, "PBEsol": 1.35, "RPBE": 1.21}, {"member": "amorphous Ti₃₈B₂₅N₃₇", "note": "In 1 of 6 places it took a host atom's site. Its record has doubts on 3 of 6 places.", "r²SCAN": 1.88, "PBEsol": 1.85, "RPBE": 1.71}, {"member": "amorphous Ti₄₂C₁₇N₄₁", "r²SCAN": 1.23, "PBEsol": 1.05, "RPBE": 1.09}, {"member": "amorphous Ti₄₂Si₈N₅₀", "note": "In 1 of 6 places it took a host atom's site. Its record has doubts on 1 of 6 places.", "r²SCAN": 1.74, "PBEsol": 1.68}, {"member": "amorphous Ti₄₇N₃₃O₂₀", "note": "Its record has doubts on 2 of 5 places.", "r²SCAN": 2.02, "PBEsol": 1.95, "RPBE": 1.99}, {"member": "amorphous Ti₆₀Ni₄₀"}, {"member": "amorphous VN"}, {"member": "amorphous WN", "note": "Its record has doubts on 2 of 6 places."}, {"member": "amorphous WSi₂", "note": "In 1 of 6 places it took a host atom's site. Its record has doubts on 1 of 6 places.", "PBEsol": 1.64, "RPBE": 1.54}, {"member": "amorphous W₂C", "note": "In 1 of 6 places it took a host atom's site. Its record has doubts on 3 of 6 places.", "r²SCAN": 2.19, "PBEsol": 2.36, "RPBE": 2.15}, {"member": "amorphous W₂N", "note": "Its record has doubts on 2 of 6 places.", "r²SCAN": 1.93, "PBEsol": 1.82, "RPBE": 1.78}, {"member": "amorphous W₃₆Si₁₄N₅₀", "note": "Its record has doubts on 2 of 6 places.", "PBEsol": 1.61, "RPBE": 1.61}, {"member": "amorphous W₃₉Si₂₃N₃₈", "note": "Its record has doubts on 2 of 6 places.", "r²SCAN": 1.65, "PBEsol": 1.59, "RPBE": 1.41}, {"member": "amorphous W₄N", "r²SCAN": 1.79, "PBEsol": 1.78, "RPBE": 1.65}, {"member": "amorphous W₅₀Si₂₀N₃₀", "note": "In 1 of 6 places it took a host atom's site. Its record has doubts on 2 of 6 places.", "r²SCAN": 1.79, "PBEsol": 1.72}, {"member": "amorphous W₆₄B₂₀N₁₆", "note": "In 2 of 6 places it took a host atom's site. Its record has doubts on 1 of 6 places.", "PBEsol": 2.48, "RPBE": 2.29}, {"member": "amorphous ZrB₂", "note": "In 2 of 6 places it took a host atom's site.", "r²SCAN": 2.79, "PBEsol": 2.76, "RPBE": 2.66}, {"member": "amorphous Zr₄₁Si₁₁N₄₈", "note": "Its record has doubts on 1 of 6 places.", "r²SCAN": 1.31, "PBEsol": 1.29, "RPBE": 1.26}]}, {"quantity": "the mean energy at that hop's top, against the guest's element, in eV", "methods_and_checks": [{"for": ["amorphous Al₆₀Ti₄₀", "amorphous Co₅₀Ta₅₀", "amorphous Co₅₀Ti₅₀", "amorphous Co₅₀Zr₅₀", "amorphous Co₅₅W₄₅", "amorphous Cu₅₀Ta₅₀", "amorphous Cu₅₀Zr₅₀", "amorphous Ir₄₅Ta₅₅", "amorphous Ni₅₀Ta₅₀", "amorphous Ni₅₀Zr₅₀", "amorphous Ni₅₅W₄₅", "amorphous Ni₆₀Nb₄₀", "amorphous Ru₅₀Ta₅₀", "amorphous Ru₅₀Ti₅₀", "amorphous Ru₅₀Zr₅₀", "amorphous Ru₇₀Ta₃₀", "amorphous Ti₆₀Ni₄₀"], "about": "Plane-wave PAW DFT, on paths that a learned potential proposed, in cells of 100 to 120 atoms that learned potentials quenched. The other methods are single points on them, and PBEsol's and RPBE's are scaled to their own volumes. This missed its check. In 16 scored cases in glasses of metals alone, the main method's mean barrier was on average 48% from the measured activation energy of diffusion (Hahn et al., 1987; Dörner and Mehrer, 1991; Sharma et al., 1994; Faupel et al., 2003; Rigoni et al., 2024), and too low in all, where our mark was 20%. So these single hops' barriers and rates shouldn't be taken for those of long-range diffusion. Changes between guests in one glass were off by a mean of 0.18 eV, or 65% of their measured size, and 8 of the 8 over 0.3 eV had the right sign. Ag's mean barrier in CuZr was 32% over a doubtful measurement that we had set aside beforehand. No solution energy was checked. Sites differ, so in nitrides and carbides a case's mean solution energy has a standard error of about 0.24 eV (34% of its typical size), and its mean barrier one of 0.23 eV (18%). In other hosts those are 0.16 eV (26%) and 0.18 eV (16%)."}, {"for": ["amorphous Co₂₀Fe₆₀B₂₀", "amorphous Co₆₉W₁₄P₁₇", "amorphous Ni₈₀P₂₀", "amorphous Pd₈₀Si₂₀", "amorphous Ru₇₂B₂₈", "amorphous Ru₈₀P₂₀"], "about": "Plane-wave PAW DFT, on paths that a learned potential proposed, in cells of 100 to 120 atoms that learned potentials quenched. The other methods are single points on them, and PBEsol's and RPBE's are scaled to their own volumes. This missed its check. In 16 scored cases in Pd–Cu–Si and Fe–Ni–B glasses, the main method's mean barrier was on average 58% from the measured activation energy of diffusion (as tabulated by Faupel et al., Rev. Mod. Phys., 2003), and too low in all, where our mark was 25%. So these single hops' barriers and rates shouldn't be taken for those of long-range diffusion. Changes between guests in one glass were off by a mean of 0.84 eV, or 95% of their measured size, and 29 of the 45 over 0.3 eV had the right sign. No solution energy was checked. Sites differ, so in nitrides and carbides a case's mean solution energy has a standard error of about 0.24 eV (34% of its typical size), and its mean barrier one of 0.23 eV (18%). In other hosts those are 0.16 eV (26%) and 0.18 eV (16%)."}, {"for": ["amorphous Hf₄₁Si₁₁N₄₈", "amorphous MoN", "amorphous Mo₂C", "amorphous Mo₃₆Si₁₈N₄₆", "amorphous NbN", "amorphous Ru₃₇Ta₃₇N₂₆", "amorphous Ru₄₆W₂₈N₂₆", "amorphous TaB₂", "amorphous TaC", "amorphous TaN", "amorphous Ta₂N", "amorphous Ta₃₆Si₁₄N₅₀", "amorphous Ta₃₉Al₁₄N₄₇", "amorphous Ta₄N", "amorphous Ta₄N₅", "amorphous Ta₄₀W₃₅Si₂₅", "amorphous Ta₅₀C₂₅N₂₅", "amorphous Ta₅₀N₃₂O₁₈", "amorphous Ta₅₀Si₂₀N₃₀", "amorphous Ta₇₅Si₂₅", "amorphous TiB₂", "amorphous TiN", "amorphous TiSi", "amorphous Ti₃₅Al₁₅N₅₀", "amorphous Ti₃₅Si₂₂N₄₃", "amorphous Ti₃₇Al₂₇C₃₆", "amorphous Ti₃₈B₂₅N₃₇", "amorphous Ti₄₂C₁₇N₄₁", "amorphous Ti₄₂Si₈N₅₀", "amorphous Ti₄₇N₃₃O₂₀", "amorphous VN", "amorphous WN", "amorphous WSi₂", "amorphous W₂C", "amorphous W₂N", "amorphous W₃₆Si₁₄N₅₀", "amorphous W₃₉Si₂₃N₃₈", "amorphous W₄N", "amorphous W₅₀Si₂₀N₃₀", "amorphous W₆₄B₂₀N₁₆", "amorphous ZrB₂", "amorphous Zr₄₁Si₁₁N₄₈"], "about": "Plane-wave PAW DFT, on paths that a learned potential proposed, in cells of 100 to 120 atoms that learned potentials quenched. The other methods are single points on them, and PBEsol's and RPBE's are scaled to their own volumes. This missed its check. It rests on three loose measurements of Cu's activation energy, with a mark of 25% on average. The last probably includes the energy of solution, and our mean top over the element is 58% under it. We found no value that we could use for amorphous Ta–N, Ta–Si–N, Ti–Si–N, W–N or a carbide. In 32 scored cases in metallic glasses the same barrier was on average 53% off, and too low in all. So these single hops' barriers and rates shouldn't be taken for those of long-range diffusion. No solution energy was checked. Sites differ, so in nitrides and carbides a case's mean solution energy has a standard error of about 0.24 eV (34% of its typical size), and its mean barrier one of 0.23 eV (18%). In other hosts those are 0.16 eV (26%) and 0.18 eV (16%)."}]}]}